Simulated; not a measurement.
{"formula": "TaNbS4", "space_group": "Pm", "property": "electric field gradients and quadrupole couplings", "method": {"name": "r²SCAN+rVV10", "program": "dft", "known_error": "In our tests on 74 crystals, none a known magnet or with a U, 83 quadrupole couplings lay typically 10% from the measured ones, but small ones can be far off, and in four salts with nearly degenerate d orbitals Fe's Mössbauer splittings were mostly 1.6 to 3 times too large."}, "notes": ["The gradients are for atoms at rest. Vzz is the tensor's principal value of largest size. A coupling is the size of eQVzz/h, for the isotope's tabulated quadrupole moment Q (Stone, IAEA, INDC(NDS)-0833, 2021). A site's number counts its element's sites in the structure's order.", "Spin–orbit coupling is left out, which can move the gradients at and beside Ta. In our tests it moved some heavy elements' by next to nothing, and Bi's in Bi₂Se₃ by over half.", "The gradients are those of the magnetic state, whose order, uneven filling of the orbitals or slight distortion can give a site a gradient or an asymmetry that the structure's symmetry forbids. Where it makes a site's atoms differ, the largest is given. An NQR line leaves out the hyperfine field of that order, which would split it.", "The remaining notes are on the crystal's structure and ground state.", "r²SCAN+rVV10 can choose the wrong magnetic order, or give one to a crystal that really has none."], "caution": "The crystal's structure or ground state is in some doubt; see the notes after the results.", "values": {"sites": {"Ta": {"Vzz_1e21_V_per_m2": -18.1, "asymmetry": 0.03, "isotope": "181Ta", "quadrupole_coupling_size_MHz": 1387, "highest_NQR_line_MHz": 297}, "Nb": {"Vzz_1e21_V_per_m2": -7.46, "asymmetry": 0.17, "Vzz_axis": "at 51° to its shortest bond (to S)", "isotope": "93Nb", "quadrupole_coupling_size_MHz": 57.7, "highest_NQR_line_MHz": 9.59}, "S1": {"Vzz_1e21_V_per_m2": -3.64, "asymmetry": 0.17, "isotope": "33S", "quadrupole_coupling_size_MHz": 6.11, "highest_NQR_line_MHz": 3.07}, "S2": {"Vzz_1e21_V_per_m2": -3.73, "asymmetry": 0.18, "isotope": "33S", "quadrupole_coupling_size_MHz": 6.26, "highest_NQR_line_MHz": 3.15}, "S3": {"Vzz_1e21_V_per_m2": -3.45, "asymmetry": 0.13, "isotope": "33S", "quadrupole_coupling_size_MHz": 5.79, "highest_NQR_line_MHz": 2.91}, "S4": {"Vzz_1e21_V_per_m2": -3.5, "asymmetry": 0.11, "isotope": "33S", "quadrupole_coupling_size_MHz": 5.88, "highest_NQR_line_MHz": 2.95}}}, "structure": {"cell": {"a": 5.774, "b": 3.332, "c": 6.441, "beta": 107.4}, "sites": [["Ta", "1a", 0, 0, 0], ["Nb", "1b", 0.5038, 0.5, 0], ["S", "1a", 0.587, 0, 0.7445], ["S", "1a", 0.7573, 0, 0.2547], ["S", "1b", 0.0841, 0.5, 0.7475], ["S", "1b", 0.2524, 0.5, 0.2518]], "relaxed_in": "r²SCAN+rVV10", "starting_structure": "a calculated one, made by putting other elements into a structure from the Materials Project or the Crystallography Open Database and relaxing it with the learned potential PET-OMat"}, "ground_state": {"method": "r²SCAN+rVV10", "program": "dft", "energy_above_hull_meV_per_atom": 0, "magnetic_order": "antiferromagnetic"}, "notes_on_the_results": {"notes": ["By Löwdin's projections, Nb's d orbitals hold 4.00 electrons, and dxy + dx²−y² − (dxz + dyz)/2 − dz² is 0.00, with z along the axis of Vzz. These counts move charge from anions to cations, so they compare only between sites with like neighbours, and to about 0.03 electron. A positive imbalance makes Vzz more positive, but uneven p orbitals, which aren't counted, often outweigh it.", "The remaining notes are on the crystal's structure and ground state.", "Calculated moments can open a gap as narrow as this crystal's in one that is really a metal, as r²SCAN's do in TaSe₂, though a real gap may also be wider."]}, "run_times": {"this_property": ["r²SCAN+rVV10 single point with electric field gradients (12 atoms, 384 k-points, spin-polarised): 61 s on 16 vCPUs (AMD EPYC).", "r²SCAN+rVV10 single point (12 atoms, 384 k-points, spin-polarised): 90 s on 16 vCPUs (AMD EPYC).", "Together these used 40 vCPU-minutes."]}}